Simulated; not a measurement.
{"formula": "NaMgTeI", "space_group": "P3m1", "property": "refractive index and optical absorption", "method": {"name": "r²SCAN+rVV10 by independent particles, moved to HSE06's gap, without excitons, local fields, phonons or spin–orbit coupling", "program": "dft", "known_error": "In our tests on 54 crystals with direct gaps over 1.2 eV, it missed the refractive index measured below the gap by 3% on average, while Abbe numbers were about a quarter too high, and absorption near the edge was often only half the measured."}, "notes": ["If p, d or f levels of Te and I form a band edge, spin–orbit coupling mixes them, which can shrink the spread between polarisations.", "The onsets share the error of HSE06's gap. In our tests on 150 semiconductors to which it gave 1 to 4 eV, HSE06 missed the measured gap by 0.3 eV on average, and was up to about 1 eV too narrow in ionic ones.", "The remaining notes are on the crystal's structure and ground state.", "The gap in r²SCAN+rVV10 is typically 20 to 30% too narrow, by our tests.", "With spin–orbit coupling a gap in r²SCAN+rVV10 is usually too narrow, so it needn't be nearer the real one than the gap without."], "caution": "Some of these results are doubtful; see the notes after them.", "structure": {"cell": {"a": 4.487, "c": 7.595}, "sites": [["Na", "1a", 0, 0, 0], ["Mg", "1b", "1/3", "2/3", 0.4109], ["Te", "1c", "2/3", "1/3", 0.2718], ["I", "1b", "1/3", "2/3", 0.7721]], "relaxed_in": "r²SCAN+rVV10", "starting_structure": "a calculated one from the Alexandria database"}, "values": {"refractive_index_at_long_wavelengths": 2.09, "electronic_permittivity": 4.39, "refractive_index_at_589_nm": 2.2, "refractive_index_at_589_nm_by_polarisation": {"across c": 2.22, "along c": 2.16}, "birefringence_at_long_wavelengths": 0.037, "birefringence_at_589_nm": 0.058, "abbe_number": 14, "onset_of_direct_absorption_at_1_per_μm_eV": 3.52, "onset_above_band_gap_eV": 0.04, "onset_of_direct_absorption_at_10_per_μm_eV": 4.34, "direct_absorption_at_589_nm_per_μm": 0, "efficiency_of_an_ideal_solar_cell_0.5_μm_thick_by_direct_absorption_percent": 1.1}, "ground_state": {"method": "r²SCAN+rVV10", "program": "dft", "energy_above_hull_meV_per_atom": 52, "magnetic_order": "none"}, "notes_on_the_results": {"notes": ["Every transition is moved up by 0.19 eV, which makes the least direct gap 3.49 eV, as in HSE06. That is also its band gap.", "The transition across r²SCAN+rVV10's least direct gap, at Γ, is allowed: its Kane energy 2|p|²/m is 9.11 eV, as a mean over polarisations (14 across c and 0.00 along c). That is summed over the 2 transitions within about 0.03 eV of the lowest.", "Some polarisation reaches 1 per μm at 3.51 eV, and at 3.85 eV all of them do, a spread of 0.34 eV. By axis, it is first reached at 3.51 eV across c and 3.85 eV along c.", "Up to 10 eV, the mean ε₂, smoothed by 0.1 eV, has peaks of 7.9 at 4.9 eV, 8.2 at 6.5 eV and 7.0 at 7.6 eV.", "Spin–orbit coupling, which is left out, narrows the least direct gap by 0.29 eV, and may move the onsets by as much."]}, "run_times": {"this_property": ["HSE06 single point with band energies (4 atoms, 75 k-points, bands at 5 k-points): 20 s on 16 vCPUs (Intel Xeon).", "r²SCAN+rVV10 single point with independent-particle optics (4 atoms, 196 k-points, 50 bands, k·p interpolation between the k-points): 29 s on 4 vCPUs (Intel Xeon).", "r²SCAN+rVV10 single point with independent-particle optics (4 atoms, 196 k-points, 1 k-point for the optics, 11 empty bands): 16 s on 4 vCPUs (Intel Xeon).", "Together these used 8.3 vCPU-minutes."]}}